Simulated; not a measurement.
{"formula": "CoAl0.5Zr0.5", "space_group": "Pm-3m", "property": "random alloy", "of": {"alloy": "CoAl1-xZrx", "x": 0.5}, "method": {"name": "r²SCAN on a special quasirandom cell of 60 atoms, at 0 K and without the entropy of mixing", "program": "The DFT code, and icet 4.0 for the arrangement", "known_error": "We have no test on such alloys, and in our tests on eight alloys of two metals, the mixing energy missed the measured or fitted one by 17 meV per atom on average, and by 48 in Cu–Au."}, "notes": ["Those differ slightly, which adds to the error of any difference between the runs, and can by itself fail a check.", "In our tests on small cells of metals, the k-points left errors of up to 4 meV per atom in the mixing energy. That couldn't be checked here, and the error may be larger.", "In our tests on metals, r²SCAN made strong magnets' moments 14% too large on average, and gave moments to many that have no magnetic order, which can also shift a mixing energy.", "The distances are means over each shared site's 8 nearest atoms.", "r²SCAN puts the magnetic metals Cr, Fe and Co too low in energy beside many of their compounds, so one that has been made can seem unstable, most of all where that element is among its competing phases. In our tests, the formation energies of CoSb, Co₂P, Zr₂Co, HfCo₂, FeGe, FeSi and Cr₃Si lay about 0.1 to 0.2 eV per atom above measured ones, but those of Pt's alloys with Cr or Fe (CrPt₃, FePt, FePt₃ and Fe₃Pt) lay about as far below."], "structure": {"cell": {"a": 3.034}, "sites": [["Co", "1a", 0, 0, 0], [{"Al": 0.5, "Zr": 0.5}, "1b", 0.5, 0.5, 0.5]], "relaxed_in": "r²SCAN", "starting_structure": "one between the relaxed CoAl and ZrCo, both begun in the structure of CoAl, which is a calculated one from the Materials Project"}, "values": {"mixing_energy_meV_per_atom": 52.3, "interaction_parameter_eV_per_shared_site": 0.418, "formation_energy_eV_per_atom": -0.375, "net_spin_moment_μB_per_atom": 0.29, "mean_sizes_of_spin_moments_in_atomic_spheres_μB": {"Co": 0.95, "Zr": 0.21}, "density_g_per_cm3": 7.02, "volume_Å3_per_atom": 13.97, "volume_above_vegards_law_percent": 1.3, "mean_nearest_neighbour_distances_Å": {"Co–Al": 2.6, "Co–Zr": 2.66}}, "ground_state": {"method": "r²SCAN", "program": "dft", "energy_above_hull_meV_per_atom": 138}, "notes_on_the_results": {"notes": ["Among measured and predicted phases the hull is of Co2ZrAl (Fm-3m), and lies 86 meV per atom below the end members in this structure, from which the mixing energy is taken.", "The cell's spins were started in the ferromagnetic order that was found for ZrCo. Another cell, which was started in CoAl's order, gave a mixing energy of 52.3 meV per atom, at x = 0.5. No other start was tried, so a lower state may exist, and a real alloy's spins may be disordered. The mixing energy is taken from each end member's own lowest state, which for CoAl is antiferromagnetic.", "Of its spins, 14 of the 14 on Zr ended against the net moment, and none had turned over.", "The structure is the supercell's average, in CoAl's symmetry, and the atoms lie up to 0.18 Å from its sites. A learned potential took the relaxation's first steps, and DFT finished it.", "The formation energy is relative to ferromagnetic fcc Co (lower in r²SCAN than its usual form), fcc Al and ω-Zr (lower in r²SCAN than its usual form).", "The crystal lies 138 meV per atom above another structure of this formula, one from the Materials Project in space group Fm-3m. That structure has a formation energy of −0.513 eV per atom and 14.0 Å³ per atom, and is listed with 4 atoms in its primitive cell. On its own mesh of k-points, that structure's gap is zero in r²SCAN. The Materials Project or the COD lists a sample in that space group."]}, "run_times": {"this_property": ["r²SCAN single point, 20 runs: from 2 s (2 atoms, 500 k-points, spin-polarised) to 26 s (8 atoms, 864 k-points, spin-polarised, light settings) on 4 vCPUs, summing to 2.8 min.", "r²SCAN single point, 6 runs (spin-polarised): from 18 s (2 atoms, 3,600 k-points) to 7.4 min (60 atoms, 120 k-points) on 16 vCPUs (AMD EPYC), summing to 15 min.", "r²SCAN relaxation, 9 runs (spin-polarised): from 7 s (2 atoms, 11×11×11 k-mesh, 2 steps) to 39 s (4 atoms, 5,488 k-points, 5 steps) on 4 vCPUs, summing to 2.2 min.", "r²SCAN relaxation, 3 runs (spin-polarised): from 11 s (8 atoms, 256 k-points, 6 steps) to 13 min (60 atoms, 60 k-points, 4 steps) on 16 vCPUs (AMD EPYC), summing to 13 min.", "r²SCAN single point with band energies, 2 runs (spin-polarised): 15 s (2 atoms, 6,912 k-points, bands at 231 k-points) and 30 s (4 atoms, 5,488 k-points, bands at 405 k-points) on 4 vCPUs.", "The learned potential PET-OMat, first guess at the structure, which DFT may not use (2 atoms): 12 s on 4 vCPUs (AMD EPYC).", "r²SCAN single point, 2 runs (2 atoms, spin-polarised): 5 s (256 k-points) and 5 s (2,048 k-points, light settings) on 4 vCPUs (AMD EPYC).", "The learned potential PET-OMat, relaxations of the shaken end members, with the choice of their supercell, 2 runs (60 atoms): 26 to 29 s each on 4 vCPUs (AMD EPYC).", "icet and the learned potential PET-OMat, search for a special quasirandom structure, and its relaxation to start DFT from, 2 runs (60 atoms): 27 to 29 s each on 4 vCPUs (AMD EPYC).", "r²SCAN relaxation, with its SCF unconverged (60 atoms, 60 k-points, spin-polarised): 49 min on 16 vCPUs (AMD EPYC).", "r²SCAN relaxation (60 atoms, 60 k-points, spin-polarised, 7 steps): 6.5 h on 32 vCPUs (Intel Xeon).", "Together these used 228 vCPU-hours.", "Its runs, timed or not, include those on its pure end members."]}}